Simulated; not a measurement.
{"formula": "BaCo2Si2O7", "space_group": "C2/c", "property": "infrared spectrum", "method": {"name": "r²SCAN+U (U = 2.3 eV on Co), from the harmonic vibrations at Γ and the Born charges, with those charges from Berry phases, and with the electronic permittivity in HSE06", "program": "dft", "known_error": "In our tests of r²SCAN on 200 measured infrared and Raman lines of 41 crystals, half of the frequencies were within 1.6% and nine in ten within 7%, soft ones worst, but no intensity was compared with a measurement; none of those tests was on a magnet."}, "notes": ["In our tests HSE06's electronic permittivity was 5% below the measured one in MnO, and 7 to 25% below PBEsol+U's in four oxides.", "By symmetry, the optical modes are 35Ag + 37Bg, seen in Raman spectra alone; and 34Au + 35Bu, seen in infrared spectra alone.", "Only a few kinds of bond are examined in naming a mode's motion, so it may also stretch others.", "The lines are at their harmonic, transverse frequencies. Stability away from Γ wasn't calculated. Intensities are areas, averaged over directions and for a mole of the formula as it's written. A relative one has the largest as 100, and is null where symmetry forbids the line. Brackets give the direction of the field that is absorbed. Only the main shares of the kinetic energy are given.", "The remaining notes are on the crystal's structure and ground state.", "In our tests on oxides, the gap in r²SCAN with a U missed measured ones by 0.5 eV on average, and was about as often too wide as too narrow.", "r²SCAN+U can choose the wrong magnetic order, or give one to a crystal that really has none."], "caution": "Some of these results are doubtful; see the notes after them.", "values": {"infrared_active_lines": 69, "strongest_line_cm-1": 922, "its_intensity_km_per_mol": 925, "total_intensity_km_per_mol": 7523, "highest_polar_longitudinal_frequency_cm-1": 1037, "lines": [{"frequency_cm-1": 57, "symmetry": "Bg", "relative_intensity": null, "raman_active": true, "kinetic_energy": "Ba 68%"}, {"frequency_cm-1": 60, "symmetry": "Au (∥ b)", "relative_intensity": 0, "raman_active": false, "kinetic_energy": "Ba 77%"}, {"frequency_cm-1": 62, "symmetry": "Bg", "relative_intensity": null, "raman_active": true, "kinetic_energy": "O 40%, Ba 30%, Co 25%"}, {"frequency_cm-1": 72, "symmetry": "Ag", "relative_intensity": null, "raman_active": true, "kinetic_energy": "Ba 86%"}, {"frequency_cm-1": 74, "symmetry": "Bg", "relative_intensity": null, "raman_active": true, "kinetic_energy": "Ba 55%, Co 26%, O 18%"}, {"frequency_cm-1": 76, "symmetry": "Bu (⊥ b)", "relative_intensity": 0, "raman_active": false, "kinetic_energy": "Ba 82%"}, {"frequency_cm-1": 76, "symmetry": "Ag", "relative_intensity": null, "raman_active": true, "kinetic_energy": "Ba 89%"}, {"frequency_cm-1": 79, "symmetry": "Bu (⊥ b)", "relative_intensity": 8, "raman_active": false, "kinetic_energy": "Ba 62%, O 17%, Co 16%"}, {"frequency_cm-1": 82, "symmetry": "Ag", "relative_intensity": null, "raman_active": true, "kinetic_energy": "Ba 66%, O 23%"}, {"frequency_cm-1": 89, "symmetry": "Bu (⊥ b)", "relative_intensity": 0, "raman_active": false, "kinetic_energy": "O 38%, Co 38%, Si 18%"}, {"frequency_cm-1": 94, "symmetry": "Au (∥ b)", "relative_intensity": 0, "raman_active": false, "kinetic_energy": "Co 44%, O 25%, Ba 22%"}, {"frequency_cm-1": 94, "symmetry": "Bg", "relative_intensity": null, "raman_active": true, "kinetic_energy": "Co 38%, Ba 27%, O 26%"}, {"frequency_cm-1": 95, "symmetry": "Ag", "relative_intensity": null, "raman_active": true, "kinetic_energy": "O 44%, Co 26%, Si 19%"}, {"frequency_cm-1": 99, "symmetry": "Bu (⊥ b)", "relative_intensity": 2, "raman_active": false, "kinetic_energy": "Co 38%, Ba 30%, O 27%"}, {"frequency_cm-1": 105, "symmetry": "Bg", "relative_intensity": null, "raman_active": true, "kinetic_energy": "O 38%, Ba 37%"}, {"frequency_cm-1": 106, "symmetry": "Au (∥ b)", "relative_intensity": 3, "raman_active": false, "kinetic_energy": "Ba 73%"}, {"frequency_cm-1": 111, "symmetry": "Au (∥ b)", "relative_intensity": 7, "raman_active": false, "kinetic_energy": "Ba 68%, O 19%"}, {"frequency_cm-1": 112, "symmetry": "Bu (⊥ b)", "relative_intensity": 0, "raman_active": false, "kinetic_energy": "O 49%, Co 27%, Ba 16%"}, {"frequency_cm-1": 118, "symmetry": "Bg", "relative_intensity": null, "raman_active": true, "kinetic_energy": "Ba 34%, Co 32%, O 30%"}, {"frequency_cm-1": 120, "symmetry": "Bg", "relative_intensity": null, "raman_active": true, "kinetic_energy": "O 36%, Co 36%, Ba 22%"}, {"frequency_cm-1": 120, "symmetry": "Ag", "relative_intensity": null, "raman_active": true, "kinetic_energy": "O 48%, Co 45%"}, {"frequency_cm-1": 120, "symmetry": "Au (∥ b)", "relative_intensity": 0, "raman_active": false, "kinetic_energy": "O 53%, Co 39%"}, {"frequency_cm-1": 124, "symmetry": "Bu (⊥ b)", "relative_intensity": 1, "raman_active": false, "kinetic_energy": "Co 50%, O 36%"}, {"frequency_cm-1": 126, "symmetry": "Ag", "relative_intensity": null, "raman_active": true, "kinetic_energy": "Co 43%, O 40%"}, {"frequency_cm-1": 133, "symmetry": "Bg", "relative_intensity": null, "raman_active": true, "kinetic_energy": "O 45%, Co 30%"}, {"frequency_cm-1": 135, "symmetry": "Ag", "relative_intensity": null, "raman_active": true, "kinetic_energy": "O 59%, Co 24%"}, {"frequency_cm-1": 138, "symmetry": "Au (∥ b)", "relative_intensity": 0, "raman_active": false, "kinetic_energy": "Co 46%, O 35%, Si 15%"}, {"frequency_cm-1": 140, "symmetry": "Bu (⊥ b)", "relative_intensity": 10, "raman_active": false, "kinetic_energy": "Co 41%, O 39%, Ba 17%"}, {"frequency_cm-1": 147, "symmetry": "Au (∥ b)", "relative_intensity": 2, "raman_active": false, "kinetic_energy": "O 53%, Co 31%"}, {"frequency_cm-1": 147, "symmetry": "Ag", "relative_intensity": null, "raman_active": true, "kinetic_energy": "Co 52%, O 37%"}, {"frequency_cm-1": 148, "symmetry": "Bg", "relative_intensity": null, "raman_active": true, "kinetic_energy": "O 44%, Co 39%, Si 16%"}, {"frequency_cm-1": 152, "symmetry": "Bu (⊥ b)", "relative_intensity": 4, "raman_active": false, "kinetic_energy": "O 46%, Co 38%, Si 15%"}, {"frequency_cm-1": 156, "symmetry": "Au (∥ b)", "relative_intensity": 0, "raman_active": false, "kinetic_energy": "Co 54%, O 31%"}, {"frequency_cm-1": 161, "symmetry": "Bg", "relative_intensity": null, "raman_active": true, "kinetic_energy": "Co 53%, O 31%"}, {"frequency_cm-1": 169, "symmetry": "Ag", "relative_intensity": null, "raman_active": true, "kinetic_energy": "Co 40%, O 40%, Si 19%"}, {"frequency_cm-1": 170, "symmetry": "Bg", "relative_intensity": null, "raman_active": true, "kinetic_energy": "O 47%, Co 38%"}, {"frequency_cm-1": 173, "symmetry": "Bu (⊥ b)", "relative_intensity": 6, "raman_active": false, "kinetic_energy": "O 62%, Co 24%"}, {"frequency_cm-1": 174, "symmetry": "Au (∥ b)", "relative_intensity": 5, "raman_active": false, "kinetic_energy": "O 71%, Co 21%"}, {"frequency_cm-1": 177, "symmetry": "Ag", "relative_intensity": null, "raman_active": true, "kinetic_energy": "O 47%, Co 24%, Ba 18%"}, {"frequency_cm-1": 182, "symmetry": "Bg", "relative_intensity": null, "raman_active": true, "kinetic_energy": "Co 71%, O 26%"}, {"frequency_cm-1": 186, "symmetry": "Bu (⊥ b)", "relative_intensity": 6, "raman_active": false, "kinetic_energy": "Co 55%, O 40%"}, {"frequency_cm-1": 195, "symmetry": "Ag", "relative_intensity": null, "raman_active": true, "kinetic_energy": "Co 63%, O 31%"}, {"frequency_cm-1": 197, "symmetry": "Bu (⊥ b)", "relative_intensity": 9, "raman_active": false, "kinetic_energy": "O 59%, Co 34%", "motion": "bends Si₂O₇ groups"}, {"frequency_cm-1": 199, "symmetry": "Au (∥ b)", "relative_intensity": 1, "raman_active": false, "kinetic_energy": "O 72%"}, {"frequency_cm-1": 205, "symmetry": "Au (∥ b)", "relative_intensity": 0, "raman_active": false, "kinetic_energy": "O 75%, Co 16%", "motion": "turns Si₂O₇ groups"}, {"frequency_cm-1": 210, "symmetry": "Bg", "relative_intensity": null, "raman_active": true, "kinetic_energy": "O 60%, Co 29%"}, {"frequency_cm-1": 226, "symmetry": "Bg", "relative_intensity": null, "raman_active": true, "kinetic_energy": "O 49%, Co 41%"}, {"frequency_cm-1": 227, "symmetry": "Ag", "relative_intensity": null, "raman_active": true, "kinetic_energy": "O 76%, Si 19%"}, {"frequency_cm-1": 231, "symmetry": "Bu (⊥ b)", "relative_intensity": 4, "raman_active": false, "kinetic_energy": "Co 52%, O 41%"}, {"frequency_cm-1": 239, "symmetry": "Ag", "relative_intensity": null, "raman_active": true, "kinetic_energy": "O 76%"}, {"frequency_cm-1": 245, "symmetry": "Bu (⊥ b)", "relative_intensity": 4, "raman_active": false, "kinetic_energy": "O 48%, Co 44%"}, {"frequency_cm-1": 248, "symmetry": "Bg", "relative_intensity": null, "raman_active": true, "kinetic_energy": "Co 47%, O 45%"}, {"frequency_cm-1": 255, "symmetry": "Au (∥ b)", "relative_intensity": 7, "raman_active": false, "kinetic_energy": "O 51%, Co 39%"}, {"frequency_cm-1": 260, "symmetry": "Ag", "relative_intensity": null, "raman_active": true, "kinetic_energy": "O 61%, Co 30%"}, {"frequency_cm-1": 262, "symmetry": "Bg", "relative_intensity": null, "raman_active": true, "kinetic_energy": "O 67%, Co 26%"}, {"frequency_cm-1": 262, "symmetry": "Au (∥ b)", "relative_intensity": 0, "raman_active": false, "kinetic_energy": "O 82%"}, {"frequency_cm-1": 266, "symmetry": "Bu (⊥ b)", "relative_intensity": 4, "raman_active": false, "kinetic_energy": "O 75%, Co 16%", "motion": "bends Si₂O₇ groups"}, {"frequency_cm-1": 271, "symmetry": "Bu (⊥ b)", "relative_intensity": 13, "raman_active": false, "kinetic_energy": "O 61%, Co 25%"}, {"frequency_cm-1": 281, "symmetry": "Au (∥ b)", "relative_intensity": 2, "raman_active": false, "kinetic_energy": "O 55%, Co 25%, Si 19%"}, {"frequency_cm-1": 281, "symmetry": "Bg", "relative_intensity": null, "raman_active": true, "kinetic_energy": "O 70%, Si 16%", "motion": "bends Si₂O₇ groups"}, {"frequency_cm-1": 291, "symmetry": "Ag", "relative_intensity": null, "raman_active": true, "kinetic_energy": "O 70%, Si 15%"}, {"frequency_cm-1": 300, "symmetry": "Ag", "relative_intensity": null, "raman_active": true, "kinetic_energy": "O 61%, Co 30%"}, {"frequency_cm-1": 300, "symmetry": "Bg", "relative_intensity": null, "raman_active": true, "kinetic_energy": "O 59%, Co 22%, Si 18%"}, {"frequency_cm-1": 300, "symmetry": "Bu (⊥ b)", "relative_intensity": 12, "raman_active": false, "kinetic_energy": "O 51%, Co 32%, Si 16%"}, {"frequency_cm-1": 304, "symmetry": "Au (∥ b)", "relative_intensity": 2, "raman_active": false, "kinetic_energy": "O 71%, Si 18%", "motion": "bends Si₂O₇ groups"}, {"frequency_cm-1": 320, "symmetry": "Bu (⊥ b)", "relative_intensity": 3, "raman_active": false, "kinetic_energy": "O 66%, Co 23%"}, {"frequency_cm-1": 321, "symmetry": "Bg", "relative_intensity": null, "raman_active": true, "kinetic_energy": "O 62%, Co 29%", "motion": "stretches Co–O"}, {"frequency_cm-1": 323, "symmetry": "Ag", "relative_intensity": null, "raman_active": true, "kinetic_energy": "O 59%, Si 20%, Co 20%", "motion": "bends Si₂O₇ groups"}, {"frequency_cm-1": 331, "symmetry": "Au (∥ b)", "relative_intensity": 0, "raman_active": false, "kinetic_energy": "O 54%, Co 27%, Si 18%"}, {"frequency_cm-1": 338, "symmetry": "Ag", "relative_intensity": null, "raman_active": true, "kinetic_energy": "O 71%, Si 15%", "motion": "bends Si₂O₇ groups"}, {"frequency_cm-1": 339, "symmetry": "Au (∥ b)", "relative_intensity": 13, "raman_active": false, "kinetic_energy": "O 56%, Co 29%"}, {"frequency_cm-1": 343, "symmetry": "Bu (⊥ b)", "relative_intensity": 0, "raman_active": false, "kinetic_energy": "O 62%, Co 21%, Si 17%", "motion": "bends Si₂O₇ groups"}, {"frequency_cm-1": 352, "symmetry": "Bg", "relative_intensity": null, "raman_active": true, "kinetic_energy": "O 65%, Si 19%, Co 16%", "motion": "bends Si₂O₇ groups"}, {"frequency_cm-1": 396, "symmetry": "Ag", "relative_intensity": null, "raman_active": true, "kinetic_energy": "O 79%", "motion": "bends Si₂O₇ groups"}, {"frequency_cm-1": 398, "symmetry": "Au (∥ b)", "relative_intensity": 5, "raman_active": false, "kinetic_energy": "O 76%, Si 21%", "motion": "bends Si₂O₇ groups"}, {"frequency_cm-1": 406, "symmetry": "Bg", "relative_intensity": null, "raman_active": true, "kinetic_energy": "O 79%", "motion": "bends Si₂O₇ groups"}, {"frequency_cm-1": 407, "symmetry": "Bu (⊥ b)", "relative_intensity": 5, "raman_active": false, "kinetic_energy": "O 75%", "motion": "bends Si₂O₇ groups"}, {"frequency_cm-1": 415, "symmetry": "Bg", "relative_intensity": null, "raman_active": true, "kinetic_energy": "O 77%", "motion": "bends Si₂O₇ groups"}, {"frequency_cm-1": 417, "symmetry": "Bu (⊥ b)", "relative_intensity": 9, "raman_active": false, "kinetic_energy": "O 77%", "motion": "bends Si₂O₇ groups"}, {"frequency_cm-1": 421, "symmetry": "Ag", "relative_intensity": null, "raman_active": true, "kinetic_energy": "O 69%, Si 18%", "motion": "bends Si₂O₇ groups"}, {"frequency_cm-1": 426, "symmetry": "Au (∥ b)", "relative_intensity": 10, "raman_active": false, "kinetic_energy": "O 72%, Si 21%", "motion": "bends Si₂O₇ groups"}, {"frequency_cm-1": 441, "symmetry": "Bu (⊥ b)", "relative_intensity": 16, "raman_active": false, "kinetic_energy": "O 79%, Si 16%", "motion": "bends Si₂O₇ groups"}, {"frequency_cm-1": 443, "symmetry": "Bg", "relative_intensity": null, "raman_active": true, "kinetic_energy": "O 82%, Si 15%", "motion": "bends Si₂O₇ groups"}, {"frequency_cm-1": 447, "symmetry": "Au (∥ b)", "relative_intensity": 14, "raman_active": false, "kinetic_energy": "O 77%", "motion": "bends Si₂O₇ groups"}, {"frequency_cm-1": 449, "symmetry": "Ag", "relative_intensity": null, "raman_active": true, "kinetic_energy": "O 78%, Si 18%", "motion": "bends Si₂O₇ groups"}, {"frequency_cm-1": 450, "symmetry": "Bu (⊥ b)", "relative_intensity": 0, "raman_active": false, "kinetic_energy": "O 66%, Si 26%", "motion": "bends Si₂O₇ groups"}, {"frequency_cm-1": 452, "symmetry": "Au (∥ b)", "relative_intensity": 4, "raman_active": false, "kinetic_energy": "O 77%, Si 19%", "motion": "bends Si₂O₇ groups"}, {"frequency_cm-1": 456, "symmetry": "Bg", "relative_intensity": null, "raman_active": true, "kinetic_energy": "O 64%, Si 26%", "motion": "bends Si₂O₇ groups"}, {"frequency_cm-1": 456, "symmetry": "Ag", "relative_intensity": null, "raman_active": true, "kinetic_energy": "O 76%, Si 20%", "motion": "bends Si₂O₇ groups"}, {"frequency_cm-1": 471, "symmetry": "Bu (⊥ b)", "relative_intensity": 0, "raman_active": false, "kinetic_energy": "O 75%, Si 23%", "motion": "bends Si₂O₇ groups"}, {"frequency_cm-1": 474, "symmetry": "Bg", "relative_intensity": null, "raman_active": true, "kinetic_energy": "O 71%, Si 25%", "motion": "bends Si₂O₇ groups"}, {"frequency_cm-1": 476, "symmetry": "Ag", "relative_intensity": null, "raman_active": true, "kinetic_energy": "O 75%, Si 24%", "motion": "bends Si₂O₇ groups"}, {"frequency_cm-1": 482, "symmetry": "Au (∥ b)", "relative_intensity": 42, "raman_active": false, "kinetic_energy": "O 81%, Si 17%", "motion": "bends Si₂O₇ groups"}, {"frequency_cm-1": 490, "symmetry": "Bu (⊥ b)", "relative_intensity": 16, "raman_active": false, "kinetic_energy": "O 82%", "motion": "bends Si₂O₇ groups"}, {"frequency_cm-1": 501, "symmetry": "Au (∥ b)", "relative_intensity": 8, "raman_active": false, "kinetic_energy": "O 80%, Si 17%", "motion": "bends Si₂O₇ groups"}, {"frequency_cm-1": 504, "symmetry": "Bg", "relative_intensity": null, "raman_active": true, "kinetic_energy": "O 81%", "motion": "bends Si₂O₇ groups"}, {"frequency_cm-1": 512, "symmetry": "Ag", "relative_intensity": null, "raman_active": true, "kinetic_energy": "O 87%", "motion": "bends Si₂O₇ groups"}, {"frequency_cm-1": 522, "symmetry": "Bg", "relative_intensity": null, "raman_active": true, "kinetic_energy": "O 84%", "motion": "bends Si₂O₇ groups"}, {"frequency_cm-1": 522, "symmetry": "Bu (⊥ b)", "relative_intensity": 8, "raman_active": false, "kinetic_energy": "O 80%", "motion": "bends Si₂O₇ groups"}, {"frequency_cm-1": 533, "symmetry": "Au (∥ b)", "relative_intensity": 10, "raman_active": false, "kinetic_energy": "O 88%", "motion": "bends Si₂O₇ groups"}, {"frequency_cm-1": 535, "symmetry": "Ag", "relative_intensity": null, "raman_active": true, "kinetic_energy": "O 87%", "motion": "bends Si₂O₇ groups"}, {"frequency_cm-1": 543, "symmetry": "Bu (⊥ b)", "relative_intensity": 39, "raman_active": false, "kinetic_energy": "O 78%, Si 18%", "motion": "bends Si₂O₇ groups"}, {"frequency_cm-1": 572, "symmetry": "Bg", "relative_intensity": null, "raman_active": true, "kinetic_energy": "O 73%, Si 22%", "motion": "bends Si₂O₇ groups"}, {"frequency_cm-1": 574, "symmetry": "Au (∥ b)", "relative_intensity": 0, "raman_active": false, "kinetic_energy": "O 83%", "motion": "bends Si₂O₇ groups"}, {"frequency_cm-1": 579, "symmetry": "Ag", "relative_intensity": null, "raman_active": true, "kinetic_energy": "O 81%, Si 16%", "motion": "bends Si₂O₇ groups"}, {"frequency_cm-1": 582, "symmetry": "Bg", "relative_intensity": null, "raman_active": true, "kinetic_energy": "O 87%", "motion": "bends Si₂O₇ groups"}, {"frequency_cm-1": 587, "symmetry": "Bu (⊥ b)", "relative_intensity": 2, "raman_active": false, "kinetic_energy": "O 75%, Si 22%", "motion": "bends Si₂O₇ groups"}, {"frequency_cm-1": 590, "symmetry": "Ag", "relative_intensity": null, "raman_active": true, "kinetic_energy": "O 82%", "motion": "bends Si₂O₇ groups"}, {"frequency_cm-1": 596, "symmetry": "Au (∥ b)", "relative_intensity": 4, "raman_active": false, "kinetic_energy": "O 80%, Si 18%", "motion": "bends Si₂O₇ groups"}, {"frequency_cm-1": 697, "symmetry": "Bu (⊥ b)", "relative_intensity": 16, "raman_active": false, "kinetic_energy": "O 60%, Si 39%", "motion": "stretches Si–O symmetrically"}, {"frequency_cm-1": 701, "symmetry": "Bg", "relative_intensity": null, "raman_active": true, "kinetic_energy": "O 62%, Si 37%", "motion": "stretches Si–O symmetrically"}, {"frequency_cm-1": 702, "symmetry": "Au (∥ b)", "relative_intensity": 0, "raman_active": false, "kinetic_energy": "O 62%, Si 38%", "motion": "stretches Si–O symmetrically"}, {"frequency_cm-1": 705, "symmetry": "Ag", "relative_intensity": null, "raman_active": true, "kinetic_energy": "O 64%, Si 36%", "motion": "stretches Si–O symmetrically"}, {"frequency_cm-1": 846, "symmetry": "Bg", "relative_intensity": null, "raman_active": true, "kinetic_energy": "O 86%", "motion": "stretches Si–O"}, {"frequency_cm-1": 847, "symmetry": "Bu (⊥ b)", "relative_intensity": 12, "raman_active": false, "kinetic_energy": "O 85%", "motion": "stretches Si–O"}, {"frequency_cm-1": 848, "symmetry": "Ag", "relative_intensity": null, "raman_active": true, "kinetic_energy": "O 86%", "motion": "stretches Si–O"}, {"frequency_cm-1": 850, "symmetry": "Au (∥ b)", "relative_intensity": 62, "raman_active": false, "kinetic_energy": "O 85%, Si 15%", "motion": "stretches Si–O"}, {"frequency_cm-1": 891, "symmetry": "Bg", "relative_intensity": null, "raman_active": true, "kinetic_energy": "O 63%, Si 37%", "motion": "stretches Si–O antisymmetrically"}, {"frequency_cm-1": 893, "symmetry": "Bu (⊥ b)", "relative_intensity": 27, "raman_active": false, "kinetic_energy": "O 66%, Si 34%", "motion": "stretches Si–O"}, {"frequency_cm-1": 900, "symmetry": "Ag", "relative_intensity": null, "raman_active": true, "kinetic_energy": "O 61%, Si 39%", "motion": "stretches Si–O antisymmetrically"}, {"frequency_cm-1": 901, "symmetry": "Au (∥ b)", "relative_intensity": 0, "raman_active": false, "kinetic_energy": "O 63%, Si 37%", "motion": "stretches Si–O"}, {"frequency_cm-1": 908, "symmetry": "Bu (⊥ b)", "relative_intensity": 80, "raman_active": false, "kinetic_energy": "O 63%, Si 37%", "motion": "stretches Si–O antisymmetrically"}, {"frequency_cm-1": 919, "symmetry": "Au (∥ b)", "relative_intensity": 8, "raman_active": false, "kinetic_energy": "O 66%, Si 34%", "motion": "stretches Si–O"}, {"frequency_cm-1": 920, "symmetry": "Bg", "relative_intensity": null, "raman_active": true, "kinetic_energy": "O 60%, Si 39%", "motion": "stretches Si–O antisymmetrically"}, {"frequency_cm-1": 922, "symmetry": "Ag", "relative_intensity": null, "raman_active": true, "kinetic_energy": "O 61%, Si 39%", "motion": "stretches Si–O antisymmetrically"}, {"frequency_cm-1": 922, "symmetry": "Bu (⊥ b)", "relative_intensity": 100, "raman_active": false, "kinetic_energy": "O 64%, Si 36%", "motion": "stretches Si–O"}, {"frequency_cm-1": 930, "symmetry": "Bg", "relative_intensity": null, "raman_active": true, "kinetic_energy": "O 78%, Si 22%", "motion": "stretches Si–O"}, {"frequency_cm-1": 934, "symmetry": "Ag", "relative_intensity": null, "raman_active": true, "kinetic_energy": "O 81%, Si 19%", "motion": "stretches Si–O antisymmetrically"}, {"frequency_cm-1": 936, "symmetry": "Au (∥ b)", "relative_intensity": 56, "raman_active": false, "kinetic_energy": "O 82%, Si 18%", "motion": "stretches Si–O antisymmetrically"}, {"frequency_cm-1": 938, "symmetry": "Bg", "relative_intensity": null, "raman_active": true, "kinetic_energy": "O 69%, Si 31%", "motion": "stretches Si–O"}, {"frequency_cm-1": 940, "symmetry": "Bu (⊥ b)", "relative_intensity": 8, "raman_active": false, "kinetic_energy": "O 80%, Si 20%", "motion": "stretches Si–O antisymmetrically"}, {"frequency_cm-1": 944, "symmetry": "Ag", "relative_intensity": null, "raman_active": true, "kinetic_energy": "O 62%, Si 38%", "motion": "stretches Si–O"}, {"frequency_cm-1": 951, "symmetry": "Bg", "relative_intensity": null, "raman_active": true, "kinetic_energy": "O 58%, Si 42%", "motion": "stretches Si–O antisymmetrically"}, {"frequency_cm-1": 959, "symmetry": "Ag", "relative_intensity": null, "raman_active": true, "kinetic_energy": "O 61%, Si 38%", "motion": "stretches Si–O antisymmetrically"}, {"frequency_cm-1": 961, "symmetry": "Au (∥ b)", "relative_intensity": 0, "raman_active": false, "kinetic_energy": "O 62%, Si 37%", "motion": "stretches Si–O antisymmetrically"}, {"frequency_cm-1": 965, "symmetry": "Bu (⊥ b)", "relative_intensity": 70, "raman_active": false, "kinetic_energy": "O 57%, Si 43%", "motion": "stretches Si–O antisymmetrically"}, {"frequency_cm-1": 969, "symmetry": "Bu (⊥ b)", "relative_intensity": 30, "raman_active": false, "kinetic_energy": "O 58%, Si 42%", "motion": "stretches Si–O antisymmetrically"}, {"frequency_cm-1": 971, "symmetry": "Au (∥ b)", "relative_intensity": 15, "raman_active": false, "kinetic_energy": "O 58%, Si 42%", "motion": "stretches Si–O antisymmetrically"}, {"frequency_cm-1": 1010, "symmetry": "Ag", "relative_intensity": null, "raman_active": true, "kinetic_energy": "O 59%, Si 41%", "motion": "stretches Si–O antisymmetrically"}, {"frequency_cm-1": 1016, "symmetry": "Bg", "relative_intensity": null, "raman_active": true, "kinetic_energy": "O 56%, Si 43%", "motion": "stretches Si–O antisymmetrically"}, {"frequency_cm-1": 1022, "symmetry": "Au (∥ b)", "relative_intensity": 5, "raman_active": false, "kinetic_energy": "O 58%, Si 42%", "motion": "stretches Si–O antisymmetrically"}]}, "structure": {"cell": {"a": 7.246, "b": 12.814, "c": 13.745, "beta": 90.22}, "sites": [["Ba", "8f", 0.1982, 0.0185, 0.1222], ["Co", "4e", 0, 0.229, 0.25], ["Co", "4e", 0, 0.7728, 0.25], ["Co", "8f", 0.0315, 0.2294, 0.5105], ["Si", "8f", 0.1765, 0.3938, 0.6186], ["Si", "8f", 0.2097, 0.3773, 0.134], ["O", "8f", 0.0043, 0.3185, 0.8668], ["O", "8f", 0.0726, 0.2786, 0.1156], ["O", "8f", 0.0879, 0.4867, 0.1221], ["O", "8f", 0.1238, 0.111, 0.9436], ["O", "8f", 0.1692, 0.1153, 0.2977], ["O", "8f", 0.219, 0.1357, 0.7544], ["O", "8f", 0.2494, 0.1357, 0.489]], "relaxed_in": "r²SCAN+U (U = 2.3 eV on Co)", "starting_structure": "a measured one from the Crystallography Open Database"}, "ground_state": {"method": "r²SCAN+U", "program": "dft", "energy_above_hull_meV_per_atom": 0, "magnetic_order": "ferrimagnetic"}, "notes_on_the_results": {"notes": ["The second strongest line, at 908 cm⁻¹, is 80% as strong as the strongest, so a small error could make them change places.", "The Born charges, as means over directions and each element's atoms, are 2.74 for Ba, 2.09 for Co, 3.15 for Si and −1.89 for O. A line's dipole needn't follow from the mean Born charges, since their principal values run from −2.91 to −1.10 for O.", "The remaining notes are on the crystal's structure and ground state.", "Its opposed Co moments are equal, as in an antiferromagnet, and it counts as ferrimagnetic only because no symmetry relates their sites."]}, "run_times": {"this_property": ["r²SCAN+U finite-difference Γ-point phonons with their ground state (48 atoms, 16 k-points, spin-polarised): 50 min on 16 vCPUs (Intel Xeon).", "r²SCAN+U single point with Berry-phase polarisation, 73 runs (48 atoms, 32 k-points, spin-polarised): 37 s to 1.9 min each on 16 vCPUs, summing to 85 min.", "HSE06 single point (48 atoms, 4 k-points, spin-polarised): 7.5 min on 16 vCPUs (Intel Xeon).", "HSE06 DFPT permittivity and Born charges with their ground state (48 atoms, 4 k-points, further k-points of its own for the field's response, spin-polarised): 10 min on 32 vCPUs (Intel Xeon).", "Together these used 43 vCPU-hours."]}}